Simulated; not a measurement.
{"what": "the O 1s and Si 2p XPS lines at a defect", "defect": "interstitial H", "place": "3.4 Å into the amorphous SiO₂ from interface 2, monoclinic HfO₂(001) over amorphous SiO₂", "stack": "monoclinic HfO₂(001) on amorphous SiO₂", "series": ["XPS lines: interstitial H in a stack of monoclinic HfO₂(001) on amorphous SiO₂, by its depth at interface 2, monoclinic HfO₂(001) over amorphous SiO₂"], "model": "The clean cell has 267 atoms and is 11.5 × 11.6 Å in the plane. It repeats 13 Å of monoclinic HfO₂ and 14 Å of amorphous SiO₂, with no vacuum. The periodic stack has 13 Å of monoclinic HfO₂(001), at its own lattice, and 14 Å of amorphous SiO₂, with two abrupt interfaces and no hydrogen. The glass was melted and quenched between the crystal's faces, with springs to keep the crystal whole, on the learned potential NEP89, and then annealed on the learned potential PET-MAD, while a restraint kept the layers from polarising along the normal. This one was chosen from 8 that r²SCAN relaxed, by their energies, gaps, built-in fields and odd coordinations. r²SCAN aged it by keeping whichever of 377 local disturbances lowered it, and relaxed its atoms and its period. It is one model of many possible local structures.", "method": "XPS binding energies by ΔSCF in VASP 6.6.1, with plane waves to 420 eV and PAW potentials, in the screened hybrid HSE06, the meta-GGA r²SCAN and the GGA PBEsol, each self-consistent. A binding energy is the total energy with one core electron taken from one atom, less the ground state's, with the atoms held. The valence electrons relax about the hole. The hole is spherical and has no spin, and the other core electrons are frozen, so there are no multiplets, spin–orbit splittings, satellites or widths. The structures were relaxed beforehand in our DFT code's HSE06. The runs have the one k-point (¼, ¼, ¼). The electron leaves the cell, and the hole's periodic images are removed by this study's own solution of Komsa and Pasquarello's model, with the layers' calculated optical permittivities. That leaves a lone hole at its nearest interface, with the thick layer on each side going on for ever, and with any layer of under 8.5 Å between them as it is. No layer has free carriers. The defect has the lowest form that a search found near its site, from starts that were built by rule or proposed by learned potentials. It's named as it was built, and its bonds show what it became. Only a few of the added and near atoms have a hole. Most near ones were picked for a bond to an added atom or for the largest change of their potential in our DFT code, so they aren't typical. Each charge has the spin that a search for lower electronic states found in our DFT code, and keeps it with the hole. Of the charges that stayed at the defect, those given are up to three that HSE06 has lowest as the Fermi level crosses the gap of monoclinic HfO₂, with the one at its top, and the neutral one of a bare O vacancy. None under −4 was tried, and those over +4 only for some impurities and added protons. The defect's own images are removed by that model too, with static permittivities, and its cell is lined up with the clean stack at the far atoms. The PAW files are H, Hf_sv_GW, O and Si_GW. VASP's warning from BRMIX comes once, as a charged cell's run starts from neutral atoms' densities, and is harmless there. Where mixing didn't settle, a run went on by direct minimisation, and any error from FEXCP is that first try's.", "known_errors": "Against measurements, this study's HSE06 values (r²SCAN's at metals) were off on average by 0.32 eV (28.4%) in 55 shifts of atoms at interfaces or defects (with the right sign in 50 of the 51 of 0.3 eV or more), 0.33 eV (12.1%) in 16 shifts between layers (with the right sign in 16 of the 16 of 0.3 eV or more) and 0.42 eV (42% of a typical shift of 1 eV) in 38 lines counted from another element's or from a metal's Fermi level. Our marks are 25% with nine right signs in ten for each of the first two groups, and 0.5 eV for the third. By those, the first misses. Without GeO₂'s values, whose miss led us to change Ge's PAW file, the first group was 0.29 eV (26.6%) off, and the first misses. 49 more measured values have no calculated one. A measured peak's assignment to a bonding is itself often inferred, and some were measured on another shell, as Ga's and Ge's 3d. Of the shifts in the first two groups, O's 12 were 0.50 eV (32.1%) off; Si's 36 were 0.20 eV (10.8%) off. As a test of the frozen core, HSE06's shifts between gas molecules were set against all-electron ΔSCF in PySCF: O 1s was, on average over 15 shifts, 0.02 eV (1%) off; Si 2p was, on average over 5 shifts, 0.26 eV (12%) too large. In r²SCAN, a cell of twice the area moved six shifts in three clean stacks by up to 0.04 eV (4% of a shift of 1 eV), and a 4 × 4 mesh of k-points by up to 0.01. A shift between two layers includes this model's interface dipole. Its error can only be judged from the band offsets, which have the functional's own error too. In our DFT code's HSE06 its barrier for holes from monoclinic HfO₂ into amorphous SiO₂, as a mean over its interfaces, is 0.44 eV (43%) under the median of 2 laboratories' measurements. Over this study's defects the size checks average 0.02, 0.03 and 0.07 eV at charges 0, ±1 and ±2 (about 9, 3 and 6% of the initial-state changes), though far-reaching forms have none. At ±3 and ±4, where few have one, the correction for the defect's images averages 0.4 eV (25%). No higher charge has one, so those are the least sure. ", "conventions": "A shift is positive where the binding energy is higher, and counts from a layer's mean line in the clean stack: O 1s from that of the monoclinic HfO₂ and Si 2p from that of the amorphous SiO₂. A mean line is that of the layer's regular inner atoms, with their mean initial state and the mean screening of up to three of them. A shift's initial-state part is that of the core's Kohn–Sham level in the ground state, and its final-state part is the rest, which comes from how the hole is screened. Each binding energy is calculated as a difference from the same line in a gas, and put on an absolute scale by the measured O 1s at 539.9 eV in H₂O (as given in Huang, J. Chem. Theory Comput., 20, 7990, 2024) and Si 2p at 107.3 eV in SiH₄ (as given in Ozaki, arXiv:1607.05544, 2016). A shift uses no measured value. The valence edge of monoclinic HfO₂ is its bulk's, at the layer's middle in the clean stack, in each functional's own bands, and a crystal's includes spin–orbit coupling. Its distance from this cell's last filled level is our DFT code's, with r²SCAN's for PBEsol. A measurement from the Fermi level is higher by that level's height over the edge. An IAO charge is an atom's charge in our DFT code's intrinsic atomic orbitals, in HSE06, without the hole. Atoms keep their numbers in the clean stack. A depth counts from the plane that divides two layers, which an interface's own atoms can lie on either side of. Interface 1 is monoclinic HfO₂(001) under amorphous SiO₂. Interface 2 is monoclinic HfO₂(001) over amorphous SiO₂. Added atoms follow the last. A change is an atom's binding energy with the defect, less its own in the clean stack. Places in Å count from the defect's centre, with z across the layers. A size check is what a cell of twice the area, relaxed again, would add to a line's initial-state part, going by the potential at that atom in our DFT code's HSE06. The values don't include it.", "mean_lines_of_the_clean_stack": [{"line": "O 1s", "layer": "monoclinic HfO₂", "inner_atoms": 50, "of_which_a_hole_counts_in_the_mean": 3, "shift_eV": "the zero", "O 1s binding energy from the valence edge of monoclinic HfO₂, eV": {"HSE06": 527.41, "r²SCAN": 528.12, "PBEsol": 528.53}, "standard_deviation_of_their_initial_state_shifts_in_PBEsol_eV": 0.21, "slope_of_the_layer's_initial_state_shifts_along_z_in_PBEsol_eV_per_nm": 0.04, "part of the line that is screening by the other layers, in the continuum model, eV": 0.05}, {"line": "Si 2p", "layer": "amorphous SiO₂", "inner_atoms": 20, "of_which_a_hole_counts_in_the_mean": 3, "shift_eV": "the zero", "Si 2p binding energy from the valence edge of monoclinic HfO₂, eV": {"HSE06": 100.25, "r²SCAN": 100.96, "PBEsol": 101.05}, "standard_deviation_of_their_initial_state_shifts_in_PBEsol_eV": 0.18, "slope_of_the_layer's_initial_state_shifts_along_z_in_PBEsol_eV_per_nm": 0.07, "part of the line that is screening by the other layers, in the continuum model, eV": -0.1}, {"line": "O 1s", "layer": "amorphous SiO₂", "inner_atoms": 38, "of_which_a_hole_counts_in_the_mean": 3, "shift_eV": {"HSE06": 1.82, "r²SCAN": 1.88, "PBEsol": 1.8}, "O 1s binding energy from the valence edge of monoclinic HfO₂, eV": {"HSE06": 529.23, "r²SCAN": 530.0, "PBEsol": 530.33}, "standard_deviation_of_their_initial_state_shifts_in_PBEsol_eV": 0.17, "slope_of_the_layer's_initial_state_shifts_along_z_in_PBEsol_eV_per_nm": 0.07, "part of the line that is screening by the other layers, in the continuum model, eV": -0.1}], "the_same_atoms_in_the_clean_stack": [{"atom": "O139", "place": "0.6 Å into the amorphous SiO₂ from interface 2", "bonds_angstrom": {"Si172": 1.591, "Hf1": 2.056}, "bond_angles_degrees": [134], "iao_charge": -0.88, "O 1s shift, eV": {"HSE06": 0.22, "r²SCAN": 0.26, "PBEsol": 0.21}, "parts_of_PBEsol's_shift_eV": {"initial_state": -0.51, "final_state": 0.72}}, {"atom": "Si172", "place": "0.8 Å into the amorphous SiO₂ from interface 2", "bonds_angstrom": {"O139": 1.591, "O229": 1.611, "O230": 1.619, "O193": 1.647}, "iao_charge": 1.74, "Si 2p shift, eV": {"HSE06": -0.82, "r²SCAN": -0.84, "PBEsol": -0.84}, "parts_of_PBEsol's_shift_eV": {"initial_state": -0.4, "final_state": -0.44}}, {"atom": "O200", "place": "2.7 Å into the amorphous SiO₂ from interface 2", "bonds_angstrom": {"Si169": 1.603, "Si177": 1.607}, "bond_angles_degrees": [154], "iao_charge": -0.92, "O 1s shift, eV": {"HSE06": 1.63, "r²SCAN": 1.7, "PBEsol": 1.6}, "parts_of_PBEsol's_shift_eV": {"initial_state": 0.06, "final_state": 1.54}}], "with_the_defect": [{"charge": "+1", "net_spin_moment_mu_B": 0, "Fermi levels at which our DFT code's HSE06 has it lowest of the charges that stayed at the defect, in eV over the valence edge of monoclinic HfO₂ where that layer comes nearest, in a gap of 5.68 eV": [0.0, 4.07], "place": "1.7 Å into the amorphous SiO₂ from interface 2", "new_bonds_angstrom": {"O139–H268": 0.98}, "atoms_with_a_hole": [{"atom": "O139", "which": "bonded to the added H", "place": "0.8 Å into the amorphous SiO₂ from interface 2", "bonds_angstrom": {"H268": 0.977, "Si172": 1.665, "Hf1": 2.388}, "bond_angles_degrees": [114, 117, 128], "iao_charge": -0.8, "O 1s shift, eV": {"HSE06": 3.41, "r²SCAN": 3.42, "PBEsol": 3.17}, "parts_of_PBEsol's_shift_eV": {"initial_state": 1.78, "final_state": 1.39}, "change_eV": {"HSE06": 3.19, "r²SCAN": 3.16, "PBEsol": 2.96}, "parts_of_PBEsol's_change_eV": {"initial_state": 2.29, "final_state": 0.67}, "size_check_eV": 0.01}, {"atom": "Si172", "which": "2.3 Å from the defect's centre", "place": "0.9 Å into the amorphous SiO₂ from interface 2", "bonds_angstrom": {"O229": 1.594, "O230": 1.598, "O193": 1.611, "O139": 1.665}, "iao_charge": 1.77, "Si 2p shift, eV": {"HSE06": 0.35, "r²SCAN": 0.31, "PBEsol": 0.24}, "parts_of_PBEsol's_shift_eV": {"initial_state": 0.59, "final_state": -0.35}, "change_eV": {"HSE06": 1.17, "r²SCAN": 1.15, "PBEsol": 1.08}, "parts_of_PBEsol's_change_eV": {"initial_state": 0.99, "final_state": 0.09}, "size_check_eV": 0.01}, {"atom": "O200", "which": "1.8 Å from the defect's centre", "place": "2.6 Å into the amorphous SiO₂ from interface 2", "bonds_angstrom": {"Si169": 1.625, "Si177": 1.641}, "bond_angles_degrees": [146], "iao_charge": -0.92, "O 1s shift, eV": {"HSE06": 2.48, "r²SCAN": 2.52, "PBEsol": 2.41}, "parts_of_PBEsol's_shift_eV": {"initial_state": 1.04, "final_state": 1.37}, "change_eV": {"HSE06": 0.84, "r²SCAN": 0.83, "PBEsol": 0.81}, "parts_of_PBEsol's_change_eV": {"initial_state": 0.98, "final_state": -0.17}, "size_check_eV": 0.0}], "near_atoms_angstrom": {"H268": [0.0, 0.0, 0.0], "O139": [-0.21, -0.45, 0.84], "O200": [0.41, 1.54, -0.93], "Si172": [-0.7, -2.04, 0.73], "O144": [2.5, 0.29, -0.37], "Si169": [-0.52, 2.64, -0.16], "Si177": [1.89, 1.21, -1.56], "O229": [0.34, -2.71, -0.27], "Si180": [2.56, 0.1, 1.23], "Hf1": [-0.32, 1.0, 2.73], "O217": [1.71, 1.18, 2.14], "O258": [-2.31, 0.72, 1.78], "O252": [-0.35, 2.64, 1.44], "O230": [-2.23, -2.16, 0.29], "O205": [-2.04, 2.31, -0.46], "O137": [2.27, -1.37, 1.83], "O148": [-3.16, 0.05, -0.68]}, "PBEsol's initial-state changes of the near atoms' lines, with no hole, eV": {"O139 1s": 2.29, "O200 1s": 0.98, "Si172 2p": 0.99, "O144 1s": 0.52, "Si169 2p": 0.54, "Si177 2p": 0.6, "O229 1s": 0.69, "Si180 2p": 0.31, "Hf1 4f": 0.52, "O217 1s": 0.37, "O258 1s": 0.46, "O252 1s": 0.39, "O230 1s": 0.55, "O205 1s": 0.5, "O137 1s": 0.28, "O148 1s": 0.44}}, {"charge": "−1", "net_spin_moment_mu_B": 0, "Fermi levels at which our DFT code's HSE06 has it lowest of the charges that stayed at the defect, in eV over the valence edge of monoclinic HfO₂ where that layer comes nearest, in a gap of 5.68 eV": [4.09, 5.68], "place": "3.1 Å into the amorphous SiO₂ from interface 2", "new_bonds_angstrom": {"O139–Si180": 1.98, "Si172–H268": 1.46}, "broken_bonds_angstrom": {"Si172–O193": 3.18}, "atoms_with_a_hole": [{"atom": "O139", "which": "2.5 Å from the defect's centre", "place": "0.7 Å into the amorphous SiO₂ from interface 2", "bonds_angstrom": {"Si172": 1.629, "Si180": 1.978, "Hf1": 2.163}, "bond_angles_degrees": [96, 120, 142], "iao_charge": -0.87, "O 1s shift, eV": {"HSE06": 0.67, "r²SCAN": 0.73, "PBEsol": 0.68}, "parts_of_PBEsol's_shift_eV": {"initial_state": -0.11, "final_state": 0.79}, "change_eV": {"HSE06": 0.45, "r²SCAN": 0.46, "PBEsol": 0.47}, "parts_of_PBEsol's_change_eV": {"initial_state": 0.4, "final_state": 0.07}, "size_check_eV": -0.02}, {"atom": "Si172", "which": "bonded to the added H", "place": "1.8 Å into the amorphous SiO₂ from interface 2", "bonds_angstrom": {"H268": 1.46, "O229": 1.597, "O139": 1.629, "O230": 1.641}, "iao_charge": 1.53, "Si 2p shift, eV": {"HSE06": -1.27, "r²SCAN": -1.28, "PBEsol": -1.22}, "parts_of_PBEsol's_shift_eV": {"initial_state": -0.84, "final_state": -0.38}, "change_eV": {"HSE06": -0.45, "r²SCAN": -0.43, "PBEsol": -0.38}, "parts_of_PBEsol's_change_eV": {"initial_state": -0.44, "final_state": 0.06}, "size_check_eV": -0.02}, {"atom": "O200", "which": "2.6 Å from the defect's centre", "place": "2.7 Å into the amorphous SiO₂ from interface 2", "bonds_angstrom": {"Si169": 1.606, "Si177": 1.608}, "bond_angles_degrees": [158], "iao_charge": -0.93, "O 1s shift, eV": {"HSE06": 1.39, "r²SCAN": 1.46, "PBEsol": 1.37}, "parts_of_PBEsol's_shift_eV": {"initial_state": -0.15, "final_state": 1.52}, "change_eV": {"HSE06": -0.25, "r²SCAN": -0.24, "PBEsol": -0.23}, "parts_of_PBEsol's_change_eV": {"initial_state": -0.21, "final_state": -0.02}, "size_check_eV": -0.03}], "near_atoms_angstrom": {"H268": [0.0, 0.0, 0.0], "Si172": [0.02, -0.69, 1.29], "O229": [1.02, -1.92, 1.18], "O230": [-1.51, -1.24, 1.56], "O139": [0.52, 0.36, 2.42], "O150": [-1.87, -1.35, -1.01], "O200": [0.74, 2.42, 0.41], "O220": [1.96, 0.97, -1.43], "Si182": [-2.59, -0.9, 0.4], "Si177": [2.16, 1.84, -0.07], "O144": [2.69, 0.92, 1.13], "O148": [-3.04, 0.63, 0.66], "O205": [-1.79, 2.8, 0.98], "Si169": [-0.29, 3.25, 1.31], "Si180": [2.46, 0.64, 2.73], "Si154": [-1.81, -2.6, -2.04], "Si173": [-2.82, 1.82, 1.77]}, "PBEsol's initial-state changes of the near atoms' lines, with no hole, eV": {"Si172 2p": -0.44, "O229 1s": -0.27, "O230 1s": -0.46, "O139 1s": 0.4, "O150 1s": -0.24, "O200 1s": -0.21, "O220 1s": -0.16, "Si182 2p": -0.16, "Si177 2p": -0.26, "O144 1s": -0.47, "O148 1s": -0.2, "O205 1s": -0.13, "Si169 2p": -0.17, "Si180 2p": -0.11, "Si154 2p": -0.18, "Si173 2p": -0.12}}], "agreement_of_the_functionals_on_the_changes": {"margin": 0.1, "all methods": {"on_each_atom's_sign": {"agree": 6, "disagree": 0}, "on_each_pair's_order": {"agree": 15, "disagree": 0}}, "r²SCAN against HSE06": {"on_each_atom's_sign": {"agree": 6, "disagree": 0}, "on_each_pair's_order": {"agree": 15, "disagree": 0}, "mean_difference": -0.00333, "mean_absolute_difference_as_percent_of_the_mean_size": 1.6, "mean_absolute_difference_in_changes_between_atoms_as_percent_of_their_mean_size": 1.6}, "PBEsol against HSE06": {"on_each_atom's_sign": {"agree": 6, "disagree": 0}, "on_each_pair's_order": {"agree": 15, "disagree": 0}, "mean_difference": -0.04, "mean_absolute_difference_as_percent_of_the_mean_size": 7.2, "mean_absolute_difference_in_changes_between_atoms_as_percent_of_their_mean_size": 8.2}}, "median minutes for one hole on 32 CPUs, with each functional starting from the last one's orbitals": {"PBEsol": 7.5, "r²SCAN": 8.4, "HSE06": 41.7}, "run_times": ["single points of the ground state in VASP, in PBEsol, then r²SCAN, then HSE06, 3 runs (267 to 268 atoms): 4,991 to 6,177 s each on 32 vCPUs (AMD EPYC).", "single points with a core hole in VASP, in PBEsol, then r²SCAN, then HSE06, 18 runs (267 to 268 atoms): 2,412 to 4,860 s each on 32 vCPUs (AMD EPYC, Intel Xeon)."]}